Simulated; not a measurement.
{"formula": "CaYV2O6", "space_group": "P2_1", "property": "magnetic ordering temperature, exchange couplings and magnons", "method": {"name": "r²SCAN+U (U = 1 eV on V) fit to collinear orders' energies, with a classical Monte Carlo", "program": "The DFT code and UppASD 6.0.2", "known_error": "On oxides and fluorides with a U it was mostly too low, and came within a quarter of the measured ordering temperature for 7 of 9 in our first test but only 1 of 11 in a second, where it gave 0.1 to 2 times the measured one, and it was far too high for a ferromagnetic iodide."}, "notes": ["The couplings are from the energies of collinear orders, with the relaxed crystal held. 26 runs were made, in cells of up to 40 atoms. The k-meshes have 45 to 90 points.", "The magnons are from linear spin-wave theory without anisotropy.", "The Curie–Weiss temperature is much rougher than an ordering temperature, and can have the wrong sign where couplings compete.", "A coupling's neighbours are the number of such pairs that an atom of its first site has, on average.", "With a U the couplings and magnons may still be too strong. Classical spins order too low, which can hide that in the temperature.", "An element's sites are numbered as they come in the structure.", "The remaining notes are on the crystal's structure and ground state.", "The crystal's relaxation began in space group Pmc2_1 with 20 atoms in the primitive cell, and didn't keep that symmetry.", "In our tests on oxides, the gap in r²SCAN with a U missed measured ones by 0.5 eV on average, and was about as often too wide as too narrow.", "r²SCAN+U can choose the wrong magnetic order, or give one to a crystal that really has none.", "With a U, an order of the d orbitals can distort a crystal far more than it really does."], "caution": "Some of these results are doubtful; see the notes after them.", "structure": {"cell": {"a": 5.268, "b": 5.499, "c": 7.62, "beta": 90.3}, "sites": [["Ca", "2a", 0.2421, 0, 0.4988], ["Y", "2a", 0.2657, 0.1173, 0.9973], ["V", "2a", 0.2419, 0.5545, 0.7457], ["V", "2a", 0.2454, 0.5544, 0.2541], ["O", "2a", 0.0364, 0.2457, 0.2868], ["O", "2a", 0.0574, 0.2521, 0.7099], ["O", "2a", 0.1492, 0.5213, 0.0006], ["O", "2a", 0.3328, 0.5779, 0.5007], ["O", "2a", 0.4565, 0.8503, 0.8066], ["O", "2a", 0.461, 0.862, 0.1959]], "relaxed_in": "r²SCAN+U (U = 1 eV on V)", "starting_structure": "a guess, made by putting other elements into another crystal's structure, and relaxing or resizing it with learned potentials"}, "values": {"neel_temperature_K": 128, "mean_field_temperature_K": 225, "curie_weiss_temperature_K": 64, "model_keeps_the_order": true, "magnon_bandwidth_meV": 156, "fastest_magnon_speed_km_per_s": 14, "slowest_magnon_speed_km_per_s": 9.1, "mean_spins_with_what_they_induce_μB": {"V1": 1.0, "V2": 2.0}, "chief_couplings": [{"pair": "V1–V2", "distance_Å": 3.75, "neighbours": 1, "spins": "opposed", "J_meV": -17.6}, {"pair": "V1–V2", "distance_Å": 3.76, "neighbours": 1, "spins": "parallel", "J_meV": 23.0}, {"pair": "V1–V2", "distance_Å": 3.76, "neighbours": 1, "spins": "parallel", "J_meV": 6.8}, {"pair": "V1–V2", "distance_Å": 3.85, "neighbours": 1, "spins": "parallel", "J_meV": 7.0}, {"pair": "V1–V2", "distance_Å": 3.85, "neighbours": 1, "spins": "parallel", "J_meV": 4.8}, {"pair": "V1–V2", "distance_Å": 3.87, "neighbours": 1, "spins": "opposed", "J_meV": -2.3}, {"pair": "V2–V2", "distance_Å": 5.27, "neighbours": 2, "spins": "parallel", "J_meV": -2.0}, {"pair": "V2–V2", "distance_Å": 5.33, "neighbours": 2, "spins": "opposed", "J_meV": 1.5}]}, "ground_state": {"method": "r²SCAN+U", "program": "dft", "energy_above_hull_meV_per_atom": 0, "magnetic_order": "antiferromagnetic"}, "notes_on_the_results": {"notes": ["They are fitted to E = −Σ J e·e over pairs of unit vectors, so a positive J favours parallel spins. There are 16 couplings, out to 5.5 Å, which take in those of longer bonds. Of the couplings, 8 are too small to tell from none, and taken as none. The fit misses the energies by 0.89 meV per spin, where those energies span 61 meV per spin. With only 7 of the couplings it misses by 1.3, so the others may be standing in for something else, and the results are rough.", "All of one atom's couplings add up to: V1 +61.6, V2 +54.7 meV. In such a sum each counts as positive where it favours this order. In the model, parallel spins lie 18 meV per spin above this order, with the structure held.", "In the model this order is stable against every small turn, so no spiral, canting or other order lies lower.", "With the same couplings, quantum spins that all had one S would have mean-field and Curie–Weiss temperatures (S + 1)/S times as large as these classical ones. But the model's moments differ in size, and if the real spins do too, no such factor holds."]}, "run_times": {"this_property": ["r²SCAN+U single point, 26 runs (spin-polarised): from 15 s (20 atoms, 90 k-points) to 1.7 min (40 atoms, 48 k-points) on 16 vCPUs (AMD EPYC), summing to 25 min.", "UppASD, classical Heisenberg Monte Carlo temperature scan with the model's ground state and spin waves (4 spins and 16 couplings per cell, supercells of some thousands of spins): 26 s on 16 vCPUs (AMD EPYC).", "Together these used 6.7 vCPU-hours."]}}